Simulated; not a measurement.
{"property": "charge levels of a point defect", "host": "SiGe, ordered as zinc blende (the real alloy is random)", "formula": "SiGe", "space_group": "F-43m", "defect": "P on a site of Ge", "symbol": "P_Ge", "method": "The defects' values and the gaps are calculated by DFT, and not measured. The main ones are the hybrid HSE06's, with r²SCAN's beside them where those were obtained. The program is the DFT code, a plane-wave PAW code, at 420 eV, with one mean-value k-point in each supercell. In every functional the cell is held at r²SCAN's lattice, and the host's sites and the distances between them are r²SCAN's. At each charge r²SCAN relaxed many starts in the small cell (sites, bonds made or broken, spins and random moves), and the best of those in the main cell. HSE06 then relaxed the best few at the charges that might be stable, with further starts where a carrier might settle on one atom. In the main cell the lowest states' energies add r²SCAN's change from that k-point to a 2×2×2 mesh. Charged cells have Kumagai and Oba's correction (Phys. Rev. B 89, 195205), by our own code, with the static permittivity. Band edges are the perfect crystal's in the same functional, a hybrid's from a coarse mesh plus r²SCAN's change to a fine one, and they aren't shifted to the measured gap. As a check of the size, r²SCAN's lowest structures were relaxed again in the large cell. There is no spin–orbit coupling, dispersion term or vibrational energy. Each run's spin is collinear and fixed. Open shells with no net spin were tried only on dangling bonds in a covalent crystal, or where some moments had turned over by themselves. Holes on separate anions were mostly tried only with parallel spins, so their net spin is undecided.", "known_error": "Against 60 measured levels of pairs, most of them in Si and none a deep one in an oxide, this method's HSE06 missed by 0.09 eV on average and by at most 0.42, so close levels or spins may be in the wrong order, and 14 of the 60 came out metastable or at or beyond a band's edge. Against 18 measured binding energies HSE06 missed by 0.21 eV on average and by at most 0.74, nearly always binding too strongly. Other functionals' values weren't checked against measurements. Levels in wide-gap oxides and nitrides are probably less sure, since they move with the share of exact exchange. The large cell moved about 95% of r²SCAN's levels and bindings by 0.09 eV or less, though it tends to move a layered host's further. Searching 61 defects again, with three times the random moves, found a lower state in HSE06 for 5 of them, by 0.2 to 0.5 eV, and at 7 of 183 stable charges.", "definitions": "Each charge has the lowest sites, shape and spin that were found for it, so a level may join states on unlike sites. Levels are thermodynamic. Stable charges, structures and unlabelled values are HSE06's. A level at or just beyond an edge is of a localised state, and may lie inside the real gap, above all where HSE06's is too narrow. Another functional's values are for the same charges, from its own valence band, and may lie outside its own gap. They're left out where no such state was obtained in it, or its lowest isn't counted. A state isn't counted if a carrier has over 30% of its weight spread on the far half of the atoms, so shallow, hydrogen-like levels are missing, and such a donor or acceptor shows as charged across the gap. Nor is one in which the host breaks down at an extreme charge, by joining its anions with more holes than the parts bring or by further atoms leaving their sites, though most that have a milder charge's shape do count, as do most pairs with v_O at +2. Such states weren't searched in full. A state's energy is its cell's less the perfect cell's, with its electrons exchanged at the valence band's top and no reservoir for its atoms. Its nearest atoms are in Å from its middle. An atom's moment is the spin in its share of the cell, which can be a neighbour's dangling bond's. A small v is a vacancy.", "notes_with_values_in_HSE06_unless_they_name_another_method": [], "band_gap_eV": {"HSE06": 1.1, "r2SCAN": 0.77}, "stable_charges_in_HSE06": [1], "charge_transition_levels": [], "states": [{"method": "HSE06, with r²SCAN's change to the finer mesh in its energy", "charge": 1, "stable_for_fermi_levels_eV": [0.0, 1.1], "net_spin_μB": 0, "structure": "One P lies on a 4-fold site of Ge, with 4 Si at 2.35 Å.", "energy_eV": {"HSE06": 3539.331}, "of_which_Kumagai_Oba_correction_eV": 0.081, "nearest_atoms": ["P 0.00 0.00 0.00", "Si 1.36 1.36 1.36", "Si 1.36 -1.36 -1.36", "Si -1.36 -1.36 1.36", "Si -1.36 1.36 -1.36"]}], "search": {"charges_tried": [-3, -2, -1, 0, 1, 2, 3], "r2SCAN_relaxations_in_the_small_cell": 376, "r2SCAN_relaxations_in_the_main_cell": 18, "HSE06_relaxations": 3}, "host_crystal": {"lattice": "relaxed in r²SCAN", "primitive_cell_Å": ["2.7725 -2.7725 0.0000", "-2.7725 0.0000 -2.7724", "2.7725 2.7725 0.0000"], "atoms_Å": ["Ge 2.7725 2.7725 0.0000", "Si 1.3863 -1.3863 -1.3862"], "static_permittivity_in_r2SCAN_xx_yy_zz": [13.0, 13.0, 13.0], "supercells": {"small": {"atoms": 64, "nearest_image_Å": 11.1}, "main": {"atoms": 216, "nearest_image_Å": 16.6, "matrix": [[3, 6, 3], [3, 0, 3], [3, 0, -3]], "k_point": [0.23, -0.23, -0.25]}, "large": {"atoms": 512, "nearest_image_Å": 22.2}}}, "run_times": ["search of many r²SCAN relaxations, four at a time, in the small cell, 7 runs (64 atoms): 675 to 1,798 s each on 16 vCPUs (AMD EPYC).", "r²SCAN relaxation, in the main cell, 19 runs: 5 to 9 s each on one H100.", "HSE06 band edges, in the primitive cell (2 atoms): 12 s on 32 vCPUs (AMD EPYC).", "r²SCAN band edges, in the primitive cell, 2 runs (2 atoms): 7 to 19 s each on 32 vCPUs (AMD EPYC).", "HSE06 relaxation, in the main cell, 4 runs: 10 to 25 s each on one H100.", "r²SCAN single point, in the main cell on 2×2×2 k-points, 7 runs: 7 to 14 s each on one H100.", "r²SCAN single point, in the main cell, 3 runs: 4 to 6 s each on one H100.", "r²SCAN relaxation, in the large cell, 4 runs: 13 to 25 s each on one H100."]}